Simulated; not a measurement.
{"material": "amorphous Sn₇₆Zn₁₄In₁₀ oxide", "family": "amorphous oxide semiconductors", "design": {"base": "Sn", "second": "In", "second_percent": 10, "third": "Zn", "third_percent": 14, "fourth": null, "fourth_percent": 0}, "nominal_atomic_percent": {"In": 3.56, "O": 64.41, "Sn": 27.05, "Zn": 4.98}, "method": "One cell of this glass, which learned potentials quenched from the melt and DFT then relaxed. One cell's values scatter about the glass's. Springs kept the hot anions from pairing. So fast a quench leaves more disorder than a real glass has, and the composition may really crystallise or unmix. VASP then calculated the cells in r²SCAN+rVV10 at one k-point, without spin. A cell counts as relaxed if no force is over 0.15 eV/Å. A learned potential proposes how the ions follow a strain or a field, and directions in which it slides are pinned. That can leave one cell's modulus a fifth too high. The moduli are Voigt's averages, an upper bound. Neighbours are counted within 1.32 times the cation's usual distance to its three nearest anions, and their means are over the cations. The mean bond length averages each kind of bond's median. The formation energy is from the elements' crystals and molecules, whose runs had their own cutoff and k-meshes, with no correction. The electrons' responses are plain r²SCAN's. The spectrum is of independent electrons on a finer mesh, with the empty bands raised by HSE06's shift. Tauc's line is fitted where α is 30,000 to 200,000 per cm, and no gap is given where it ends well below the cells' lowest transitions. The index is at 633 nm, from ε∞ in a finite field, with that spectrum's dispersion.", "check_against_measurements": {"summary": "Against measurements on dense films and bulk glasses of oxides and oxynitrides, this method's mean error, and its root-mean-square error in a change, were: density 1% low and 5% (45 cases); Young's modulus 18% low and 21% (29 cases); index 1% high and 3% (34 cases); dielectric constant κ 3% low and 37% (76 cases); Tauc gap 13% low and 23% (31 cases, and 1 with no value). Over amorphous materials of all sorts, they were 1% high and 2% for 50 bond lengths, and 1% high and 13% for 53 coordination numbers. No formation energy or thermal conductivity was compared.", "properties": {"density": {"bar": "met", "least_change_taken_as_resolved": "12%"}, "Young's modulus": {"bar": "missed, with an error in a change of 21% (23% among films), against a bar of 11% and 64% for predicting no change", "least_change_taken_as_resolved": "26%"}, "refractive index": {"bar": "missed, with an error in a change of 4.1% among films, against a bar of 3.5% and 19% for predicting no change", "least_change_taken_as_resolved": "7%"}, "dielectric constant κ": {"bar": "missed, with an error in a change of 37% (45% among films), against a bar of 15% and 90% for predicting no change", "least_change_taken_as_resolved": "57%"}, "mean bond length": {"bar": "missed, with an error in a change of 2.7% among films, against a bar of 2% and 22% for predicting no change", "least_change_taken_as_resolved": "4%"}, "mean coordination number": {"bar": "missed, with an error in a change of 13% (15% among films), against a bar of 10% and 69% for predicting no change", "least_change_taken_as_resolved": "17%"}}}, "atoms_in_the_cell": {"In": 4, "O": 65, "Sn": 27, "Zn": 5}, "density_g_per_cm3": 6.544, "youngs_modulus_gpa": 122.427, "mean_coordination": 5.583, "mean_bond_length_angstrom": 2.066, "formation_energy_ev_per_atom": -1.724, "bulk_modulus_gpa": 116.062, "shear_modulus_gpa": 46.227, "failures": [], "structure_from_the_learned_potential": {"cubic_cell_side_angstrom": 10.87, "positions_angstrom": {"In": [[0.4, 8.828, 1.345], [6.366, 1.696, 6.683], [6.126, 8.669, 3.784], [8.758, 1.483, 4.114]], "O": [[4.529, 10.138, 3.744], [5.462, 6.779, 7.996], [1.794, 3.258, 9.731], [9.899, 1.763, 10.493], [9.06, 3.514, 7.191], [2.225, 7.904, 0.96], [1.846, 2.018, 1.023], [8.017, 5.378, 5.186], [1.658, 6.764, 6.923], [9.449, 9.491, 7.69], [7.275, 10.796, 3.349], [2.791, 0.925, 9.213], [5.511, 4.901, 4.786], [3.545, 9.298, 6.407], [0.018, 4.114, 1.598], [3.874, 4.493, 0.222], [7.045, 8.686, 1.582], [7.82, 1.882, 8.43], [5.372, 6.979, 2.616], [6.23, 3.864, 7.372], [2.605, 5.216, 2.476], [1.707, 9.454, 8.397], [9.938, 7.242, 6.242], [4.304, 1.551, 7.127], [4.377, 9.5, 8.978], [4.023, 9.883, 0.608], [8.839, 3.398, 3.194], [1.834, 10.285, 2.855], [10.621, 1.936, 5.348], [5.327, 7.453, 10.811], [2.89, 4.797, 5.267], [0.337, 0.904, 8.187], [10.274, 6.973, 1.106], [8.064, 8.681, 4.804], [7.961, 5.628, 2.314], [6.192, 10.35, 6.594], [1.915, 3.235, 7.28], [0.312, 4.655, 5.331], [6.965, 0.046, 0.357], [7.393, 2.606, 0.708], [2.767, 7.693, 4.085], [5.538, 4.042, 2.412], [3.724, 4.712, 8.311], [1.222, 5.579, 10.395], [8.012, 5.819, 7.776], [2.877, 2.548, 3.842], [5.838, 7.619, 5.674], [4.624, 1.588, 1.803], [9.466, 1.083, 2.174], [2.992, 7.015, 9.248], [6.316, 4.909, 10.344], [6.62, 2.33, 4.553], [2.166, 0.599, 5.663], [9.91, 9.37, 2.806], [10.649, 5.327, 8.276], [1.472, 10.387, 0.156], [0.696, 9.119, 5.471], [8.378, 0.819, 6.056], [5.197, 2.332, 9.707], [8.202, 6.994, 10.351], [0.101, 6.813, 3.703], [9.043, 4.301, 10.333], [10.623, 7.782, 9.283], [6.943, 9.188, 8.977], [9.522, 9.749, 0.147]], "Sn": [[1.612, 6.255, 4.94], [2.664, 9.701, 4.579], [6.362, 5.763, 6.449], [7.69, 4.044, 8.801], [4.634, 5.927, 9.657], [5.45, 3.14, 0.602], [9.75, 1.679, 7.209], [2.864, 0.025, 7.436], [5.767, 9.475, 10.608], [0.937, 1.33, 10.07], [9.946, 8.322, 4.486], [0.361, 8.354, 7.39], [2.707, 8.833, 10.108], [8.815, 8.723, 9.467], [1.915, 4.155, 0.793], [9.33, 2.905, 1.203], [6.851, 6.708, 1.089], [8.372, 10.268, 1.75], [1.591, 2.784, 5.372], [10.117, 6.012, 10.239], [7.131, 4.289, 3.709], [1.76, 5.22, 8.379], [3.931, 4.251, 3.672], [9.616, 5.279, 6.489], [3.575, 2.729, 8.609], [2.968, 0.445, 1.612], [5.3, 8.71, 7.308]], "Zn": [[3.451, 7.149, 2.254], [8.008, 9.773, 6.4], [5.609, 0.956, 3.405], [9.999, 5.657, 2.49], [7.897, 1.238, 10.153]]}}, "structure_relaxed_by_dft": {"cubic_cell_side_angstrom": 10.848, "positions_angstrom": {"In": [[0.404, 8.835, 1.357], [6.348, 1.682, 6.679], [6.094, 8.663, 3.771], [8.758, 1.47, 4.106]], "O": [[4.482, 10.142, 3.703], [5.453, 6.764, 7.988], [1.79, 3.242, 9.715], [9.892, 1.763, 10.465], [9.091, 3.502, 7.219], [2.219, 7.891, 0.96], [1.849, 2.002, 1.035], [8.011, 5.354, 5.184], [1.657, 6.754, 6.893], [9.433, 9.496, 7.67], [7.238, 10.751, 3.357], [2.8, 0.916, 9.202], [5.505, 4.882, 4.788], [3.537, 9.285, 6.384], [0.03, 4.098, 1.603], [3.87, 4.471, 0.223], [7.027, 8.664, 1.552], [7.807, 1.859, 8.407], [5.365, 6.962, 2.611], [6.224, 3.85, 7.363], [2.604, 5.206, 2.482], [1.708, 9.437, 8.367], [9.913, 7.236, 6.237], [4.289, 1.549, 7.102], [4.364, 9.487, 8.961], [4.009, 9.875, 0.613], [8.833, 3.391, 3.183], [1.786, 10.27, 2.845], [10.587, 1.924, 5.336], [5.3, 7.442, 10.789], [2.902, 4.782, 5.26], [0.353, 0.885, 8.169], [10.262, 6.978, 1.115], [8.028, 8.624, 4.789], [7.948, 5.631, 2.323], [6.167, 10.328, 6.584], [1.898, 3.228, 7.267], [0.318, 4.642, 5.308], [6.92, 0.065, 0.361], [7.389, 2.605, 0.688], [2.766, 7.689, 4.072], [5.543, 4.034, 2.402], [3.726, 4.703, 8.286], [1.227, 5.561, 10.381], [8.001, 5.811, 7.768], [2.868, 2.533, 3.823], [5.804, 7.595, 5.655], [4.621, 1.601, 1.801], [9.425, 1.079, 2.159], [2.978, 7.006, 9.224], [6.308, 4.906, 10.336], [6.618, 2.328, 4.547], [2.148, 0.607, 5.647], [9.866, 9.355, 2.806], [10.633, 5.345, 8.261], [1.455, 10.357, 0.143], [0.684, 9.123, 5.456], [8.357, 0.799, 6.035], [5.195, 2.325, 9.675], [8.188, 6.983, 10.326], [0.106, 6.808, 3.697], [9.032, 4.302, 10.328], [10.619, 7.79, 9.274], [6.922, 9.153, 8.961], [9.485, 9.749, 0.139]], "Sn": [[1.627, 6.238, 4.918], [2.635, 9.688, 4.566], [6.35, 5.747, 6.44], [7.683, 4.03, 8.794], [4.618, 5.914, 9.642], [5.45, 3.124, 0.595], [9.724, 1.645, 7.204], [2.855, 0.03, 7.417], [5.746, 9.457, 10.589], [0.946, 1.318, 10.053], [9.919, 8.308, 4.479], [0.363, 8.344, 7.374], [2.69, 8.821, 10.086], [8.8, 8.713, 9.441], [1.916, 4.137, 0.798], [9.314, 2.906, 1.193], [6.837, 6.686, 1.075], [8.333, 10.248, 1.746], [1.577, 2.774, 5.36], [10.108, 6.015, 10.227], [7.127, 4.281, 3.699], [1.763, 5.225, 8.363], [3.937, 4.231, 3.663], [9.606, 5.266, 6.478], [3.566, 2.723, 8.589], [2.977, 0.443, 1.642], [5.281, 8.687, 7.295]], "Zn": [[3.45, 7.144, 2.238], [7.982, 9.733, 6.374], [5.6, 0.973, 3.41], [9.989, 5.64, 2.494], [7.912, 1.203, 10.13]]}}, "run_times": ["melt and quench on the learned potential PET-MAD-S 1.6 (with VASP's single points, to correct its pressure), 6 runs (99 to 101 atoms): 2,081 to 4,658 s each on 16 vCPUs (AMD EPYC, Intel Xeon).", "r²SCAN+rVV10 relaxation in VASP, 6 runs (99 to 101 atoms): 659 to 2,863 s each on 16 vCPUs (AMD EPYC, Intel Xeon).", "r²SCAN response to a field in VASP, 4 runs (99 to 101 atoms): 1,680 to 4,894 s each on 16 vCPUs (AMD EPYC, Intel Xeon).", "r²SCAN+rVV10 force constants in VASP, 4 runs (99 to 101 atoms): 1,662 to 2,241 s each on 16 vCPUs (AMD EPYC, Intel Xeon).", "r²SCAN+rVV10 elastic constants in VASP, 6 runs (99 to 101 atoms): 2,196 to 3,398 s each on 16 vCPUs (AMD EPYC, Intel Xeon).", "HSE06 levels in VASP, 4 runs (99 to 101 atoms): 233 to 382 s each on 16 vCPUs (AMD EPYC, Intel Xeon).", "r²SCAN optical spectrum in VASP, 4 runs (99 to 101 atoms): 1,240 to 1,688 s each on 16 vCPUs (AMD EPYC, Intel Xeon)."]}